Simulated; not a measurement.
{"formula": "La3YAs4", "space_group": "Cmmm", "property": "orbital make-up of the electronic states", "method": {"name": "r²SCAN+rVV10, with Löwdin's projections of the states", "program": "our DFT code", "known_error": "In our tests on 61 crystals, our DFT code and VASP agreed within 0.05 eV on a centre and 1 point on a share nine times in ten, but another choice of orbitals often changes a share by 10 to 60% of itself, and typically moves a centre by 0.1 eV, or by 0.3 for an early metal's d and 0.7 for a metal's p."}, "notes": ["Our DFT code projects the states on free atoms' orbitals, made orthogonal by Löwdin's method, and our own script averages over energy, so counts and shares are approximate.", "A shell's centre is the mean energy of the middle 80% of its filled states, over all its element's atoms, and its marks are the means around their 10% and 90% points. Its count includes its share of the bonds, so a formally empty shell has one too.", "Energies are from the Fermi level, and states are counted down to −12 eV, or −17 for La 5d, Y 4d, As 4s and As 4p. A shell may have gaps between its marks, so its centre is a mean and needn't be a level. Weight in a distant band can pull a mark far out, and the centre too.", "Densities of states are of both spins, and are converged to about 5%, except beside narrow peaks and in dips. Those at the Fermi level are averaged over about 0.1 eV, so beside a steep edge they take in its tail.", "The rest of the states lies in shells that aren't named, such as most elements' outer s, or in no orbital, as between the atoms. Most metals' empty p shells aren't projected on, so their neighbours' counts and shares take in part of that weight.", "The d shells of La and Y are wide enough to take in part of the neighbours' states, so their weight in the filled states and at the Fermi level can be too high.", "The f shell of La is empty in the free atom, so its count is mixed in from other states, and its weight in the filled states and at the Fermi level depends much on the projection."], "caution": "The crystal's structure or ground state is in some doubt; see the notes after the results.", "structure": {"cell": {"a": 8.608, "b": 12.168, "c": 4.306}, "sites": [["La", "2a", 0, 0, 0], ["La", "4f", 0.25, 0.25, 0.5], ["Y", "2b", 0.5, 0, 0], ["As", "4h", 0.2587, 0, 0.5], ["As", "4i", 0, 0.2545, 0]], "relaxed_in": "r²SCAN+rVV10", "starting_structure": "a calculated one from the Alexandria database"}, "values": {"filled_shells": {"La 5d": {"electrons_per_atom": 1.9, "centre_eV": null, "lower_mark_eV": null, "upper_mark_eV": -1.0}, "La 4f": {"electrons_per_atom": 0.2, "centre_eV": -1.25, "lower_mark_eV": -4.3, "upper_mark_eV": -0.5}, "Y 4d": {"electrons_per_atom": 1.8, "centre_eV": null, "lower_mark_eV": null, "upper_mark_eV": -1.0}, "As 4s": {"electrons_per_atom": 1.6, "centre_eV": -9.7, "lower_mark_eV": -10.5, "upper_mark_eV": -9.4}, "As 4p": {"electrons_per_atom": 4.0, "centre_eV": -1.73, "lower_mark_eV": -3.1, "upper_mark_eV": -0.8}}, "states_at_the_fermi_level_per_eV_per_atom": 0.04, "mean_states_per_eV_per_atom_in_ranges_from_the_fermi_level": {"−1.5 to 0 eV": 0.77, "−0.3 to 0 eV": 0.064, "0 to 0.3 eV": 0.04, "0 to 1.5 eV": 0.2}, "shares_at_the_fermi_level_percent": {"As 4p": 53, "La 5d": 27, "La 4f": 10, "Y 4d": 8, "the rest": 2}, "states_at_the_fermi_level_per_eV_per_atom_of_its_element": {"La 5d": 0.029, "La 4f": 0.011, "Y 4d": 0.024, "As 4s": 0.0, "As 4p": 0.042}}, "ground_state": {"method": "r²SCAN+rVV10", "program": "our DFT code", "energy_above_hull_meV_per_atom": 18, "magnetic_order": "none"}, "notes_on_the_results": {"notes": ["Part of La 5d lies far down, among the s bands, which pull its lower mark down to −8.8 eV, and can pull its centre too, which comes out at −2.40 eV, so neither is given as a value.", "Part of Y 4d lies far down, among the s bands, which pull its lower mark down to −8.4 eV, and can pull its centre too, which comes out at −2.24 eV, so neither is given as a value.", "Within 1.5 eV of the Fermi level the density of states, per eV and atom and averaged over about 0.1 eV, is highest (1.92) at the lower end of that range. Within 1.5 eV of the Fermi level it is lowest (0.023) at +0.05 eV.", "The remaining notes are on the crystal's structure and ground state.", "The ground state's bands, in r²SCAN+rVV10, touch or overlap only slightly, and that functional can close a real gap."]}, "run_times": {"this_property": ["Our DFT code, r²SCAN+rVV10 single point with density of states (8 atoms, 200 k-points, 1,500-point k-mesh for the density of states): 25 s on 16 vCPUs (AMD EPYC)."]}}